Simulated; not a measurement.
{"material": "amorphous SiO₂/largely crystalline HfO₂ with an oxide layer of 50% Ce and 50% Ge", "family": "dipole layers between amorphous silica and largely crystalline hafnia", "design": {"dopant": "Ge", "codopant": "Ce", "share": 50}, "added_cations_1e14_per_cm2": {"Ce": 3.63, "Ge": 3.63}, "method": "Learned potentials made this structure. NEP89 quenched the two films, and PET-MAD relaxed them, and then, with every mass set to 25 u, melted the middle of the stack at 5000 K, held it at 3200 K for 4.5 ps, cooled it to 1400 K in 9 ps and then to 100 K, and relaxed it. r²SCAN at 500 eV (PAW, Γ point, dipole correction) then relaxed it for up to 12 steps, towards 0.12 eV/Å. Atoms tagged 0 stayed where the potentials put them, and those tagged 2 moved as one body. The undoped stacks' and crystalline oxides' values were calculated beforehand in the DFT code, with the same PAW files. A threshold shift is the vacuum step of a blank, which is the same stack with a layer of HfO₂, less this stack's.", "check_against_measurements": "This method missed its check: for six elements, differences between mean shifts were 0.32 V off, where 0.25 was allowed and predicting no change gives 0.44. That supports a large change's direction, and not its size. The other quantities are unchecked. No measured shift was compared for Ce. No measured shift was compared for Ge.", "limits": "There is no silicon channel, gate metal or fixed charge, and the layer was put at the interface by hand. The potentials have no explicit long-range electrostatics. PET-MAD's energies favour large dipoles more than r²SCAN's do, so it probably exaggerates differences between layers. The slab's free faces can set its gap. The melt's height is fixed by an assumed volume for each oxide, which the added thickness mostly repeats.", "note": "This is one small glass. Its step scatters from glass to glass by 0.6 to 1.2 V, depending on the layer, so only the mean of many is a prediction. A state's shares are as the DFT code divides it among the atoms, and another division would give other shares.", "zero_of_the_shifts": "The blank only adds HfO₂ to HfO₂, which should shift nothing, yet its vacuum step lies 0.26 ± 0.05 V from that of the stack with no layer, for an unknown cause. So the zero of these shifts is unsure by about that much, and those from the blank were mostly more negative than the measured ones.", "threshold_shift_of_all_cells_V": {"mean": -0.392, "standard_error": 0.061, "cells": 122, "mean_from_the_stack_with_no_layer": -0.126}, "r2SCAN": {"vacuum_step_hafnia_less_silica_eV": -1.332, "slab_gap_eV": 1.67, "highest_filled_state_shares": {"O": 0.95, "Si": 0.0, "Hf": 0.04, "Ce": 0.0, "Ge": 0.0}, "lowest_empty_state_shares": {"O": 0.05, "Si": 0.0, "Hf": 0.0, "Ce": 0.95, "Ge": 0.0}, "threshold_shift_V": -0.091, "largest_force_left_eV_per_angstrom": 0.203, "dopants": {"Ce": {"effective_coordination_number": 4.59, "oxygen_bond_angstrom": 2.197, "share_of_its_oxygens_on_Si": 0.31, "share_of_its_oxygens_on_Hf": 0.44}, "Ge": {"effective_coordination_number": 4.19, "oxygen_bond_angstrom": 1.774, "share_of_its_oxygens_on_Si": 0.44, "share_of_its_oxygens_on_Hf": 0.31}}, "Si_O_Si_bridges": 42, "oxygens_on_one_Si": 12, "O_O_bonds": 0}, "structure_from_the_learned_potentials": {"cell_angstrom": [10.5, 10.5, 29.0], "elements": "O O Si O O O O O O Si Si O Si Si Si O O O Si O O O Si O O O Si Si O O Si O O O Si O Si O O Si O O O O O Si O Si O Si Si O O Si Si Si O O O O O Si O O O O Si Si O O O O Hf Hf O Hf O O Hf O Hf O O Hf Hf O Hf O Hf O O O O O O Hf O O O O O Hf O Hf O O Hf Hf O O Hf O O O O O O O O O Hf O O O O Hf O O Hf Hf Hf O O Hf O Hf Hf O O O O O Hf O Ce O Ce O Ge O O O O O O O Ce Ge Ge Ge O O O O O O O Ce", "tags": "100001000111110101000100000111101001000111011101100111001001000100101010111212121111222121222211111122111121212122212122121122121111222222221122111111111111111111111111", "positions_angstrom": [[5.176, 4.07, 10.016], [2.27, 1.735, 8.238], [4.449, 5.534, 6.04], [8.019, 7.15, 5.048], [8.524, 3.012, 6.272], [10.08, 5.377, 10.216], [5.318, 6.712, 5.299], [0.569, 9.319, 8.488], [6.514, 10.289, 7.538], [2.942, 0.809, 9.396], [2.092, 7.987, 11.733], [5.744, 8.62, 9.536], [1.812, 3.958, 11.427], [1.051, 0.365, 11.96], [6.81, 8.898, 8.355], [7.856, 7.116, 13.916], [5.598, 1.404, 5.675], [8.326, 9.045, 8.98], [6.651, 0.181, 5.94], [6.735, 7.722, 7.245], [9.37, 0.597, 7.691], [1.404, 9.34, 12.3], [8.494, 4.187, 7.385], [1.124, 5.967, 8.163], [9.398, 8.479, 6.738], [2.342, 7.92, 7.016], [1.857, 1.486, 6.65], [9.851, 3.754, 10.002], [4.295, 1.533, 9.884], [1.866, 7.0, 12.995], [5.944, 0.758, 12.544], [7.057, 4.287, 8.085], [5.529, 5.742, 13.665], [2.818, 5.676, 5.946], [5.484, 4.293, 8.43], [1.036, 4.397, 12.766], [4.62, 2.615, 6.172], [8.17, 0.663, 5.503], [8.886, 5.684, 6.968], [5.184, 8.619, 11.061], [10.038, 0.584, 11.414], [6.18, 7.649, 11.89], [1.88, 10.378, 6.418], [3.635, 8.14, 11.233], [0.729, 3.076, 10.542], [1.015, 6.065, 9.77], [4.791, 5.529, 7.635], [0.042, 1.841, 14.456], [5.256, 10.119, 11.644], [1.972, 9.331, 7.651], [1.638, 6.504, 6.696], [8.632, 3.058, 10.846], [3.202, 3.187, 11.652], [6.257, 7.149, 13.421], [9.27, 1.555, 6.368], [6.573, 7.714, 5.626], [1.191, 7.522, 10.435], [0.367, 1.914, 6.091], [4.869, 4.063, 5.44], [3.676, 7.607, 16.534], [4.868, 2.918, 7.774], [9.285, 6.987, 6.086], [3.149, 9.836, 8.643], [5.55, 2.268, 12.036], [9.59, 3.572, 8.413], [6.321, 9.27, 5.153], [4.565, 2.804, 10.863], [9.541, 9.507, 7.994], [2.063, 0.702, 10.748], [3.066, 2.214, 5.853], [2.205, 5.19, 10.436], [0.346, 6.641, 5.695], [4.897, 4.402, 19.734], [8.469, 4.297, 19.842], [10.128, 0.511, 20.257], [3.206, 0.738, 22.415], [6.904, 0.49, 20.186], [8.456, 9.83, 21.936], [5.047, 9.493, 19.86], [6.704, 7.425, 23.95], [10.312, 1.732, 18.643], [9.356, 2.476, 13.517], [8.466, 5.636, 18.374], [6.657, 1.816, 18.621], [10.205, 5.986, 22.426], [3.202, 4.612, 23.9], [8.459, 3.321, 23.523], [3.634, 0.972, 16.481], [4.957, 8.573, 23.521], [3.135, 5.7, 20.212], [1.457, 7.102, 22.134], [4.954, 1.857, 22.13], [4.956, 7.104, 22.132], [3.203, 9.862, 23.883], [1.473, 0.474, 18.406], [8.509, 9.534, 19.83], [5.026, 5.968, 18.41], [5.991, 4.01, 15.752], [8.905, 0.225, 18.028], [10.229, 8.44, 20.103], [10.204, 7.424, 23.949], [3.206, 5.985, 22.427], [3.212, 0.386, 20.278], [1.505, 4.352, 19.825], [5.49, 0.576, 14.078], [6.726, 5.69, 20.308], [6.705, 5.988, 22.424], [3.274, 1.577, 18.523], [10.209, 2.172, 23.943], [1.516, 2.987, 17.888], [8.456, 8.576, 23.521], [8.47, 8.186, 18.274], [8.461, 4.58, 21.944], [1.46, 1.856, 22.124], [1.451, 9.828, 21.936], [4.986, 2.915, 18.133], [6.708, 9.868, 23.893], [3.356, 8.379, 19.675], [4.961, 9.829, 21.937], [10.21, 4.614, 23.901], [1.543, 9.48, 19.773], [3.206, 2.168, 23.95], [3.181, 3.143, 19.915], [9.73, 7.036, 16.009], [4.951, 4.578, 21.944], [4.955, 3.321, 23.525], [10.156, 5.734, 20.319], [6.706, 4.615, 23.895], [2.933, 6.79, 18.274], [6.819, 6.96, 18.65], [10.126, 6.985, 18.598], [3.3, 3.6, 15.156], [8.454, 7.105, 22.132], [10.208, 0.737, 22.417], [6.706, 2.174, 23.946], [1.456, 8.572, 23.521], [6.706, 0.739, 22.418], [3.208, 7.422, 23.952], [10.205, 9.866, 23.892], [8.457, 1.856, 22.13], [10.344, 3.186, 20.023], [6.632, 3.261, 20.033], [1.458, 3.321, 23.522], [1.456, 4.577, 21.941], [0.317, 5.993, 14.006], [1.366, 5.459, 15.58], [4.738, 5.688, 15.679], [6.744, 6.802, 16.481], [8.372, 0.234, 16.332], [0.633, 2.947, 15.442], [6.78, 8.395, 20.212], [7.676, 9.255, 15.726], [7.549, 0.691, 12.341], [5.635, 8.615, 18.039], [5.421, 8.162, 14.417], [1.331, 8.131, 18.207], [4.962, 2.273, 15.451], [8.114, 7.502, 15.65], [8.872, 1.745, 11.995], [1.949, 3.916, 16.305], [6.899, 1.172, 16.56], [1.121, 1.165, 13.407], [5.007, 0.457, 18.508], [1.17, 5.643, 18.331], [9.792, 0.718, 15.436], [3.208, 4.918, 17.246], [8.51, 2.747, 18.375], [5.032, 9.33, 16.159]]}, "structure_after_r2SCAN": {"cell_angstrom": [10.5, 10.5, 29.0], "elements": "O O Si O O O O O O Si Si O Si Si Si O O O Si O O O Si O O O Si Si O O Si O O O Si O Si O O Si O O O O O Si O Si O Si Si O O Si Si Si O O O O O Si O O O O Si Si O O O O Hf Hf O Hf O O Hf O Hf O O Hf Hf O Hf O Hf O O O O O O Hf O O O O O Hf O Hf O O Hf Hf O O Hf O O O O O O O O O Hf O O O O Hf O O Hf Hf Hf O O Hf O Hf Hf O O O O O Hf O Ce O Ce O Ge O O O O O O O Ce Ge Ge Ge O O O O O O O Ce", "tags": "100001000111110101000100000111101001000111011101100111001001000100101010111212121111222121222211111122111121212122212122121122121111222222221122111111111111111111111111", "positions_angstrom": [[5.274, 4.026, 10.019], [2.27, 1.735, 8.238], [4.449, 5.534, 6.04], [8.019, 7.15, 5.048], [8.524, 3.012, 6.272], [10.201, 5.334, 10.249], [5.318, 6.712, 5.299], [0.569, 9.319, 8.488], [6.514, 10.289, 7.538], [3.02, 0.81, 9.361], [2.25, 7.883, 11.718], [5.694, 8.616, 9.458], [1.956, 3.843, 11.243], [1.298, 0.273, 11.994], [6.81, 8.898, 8.355], [8.265, 7.023, 13.584], [5.598, 1.404, 5.675], [8.322, 9.046, 8.98], [6.651, 0.181, 5.94], [6.735, 7.722, 7.245], [9.37, 0.597, 7.691], [1.663, 9.254, 12.351], [8.494, 4.187, 7.385], [1.124, 5.967, 8.163], [9.398, 8.479, 6.738], [2.342, 7.92, 7.016], [1.857, 1.486, 6.65], [9.977, 3.725, 9.971], [4.423, 1.476, 9.807], [2.063, 6.794, 12.88], [6.164, 0.66, 12.437], [7.057, 4.287, 8.085], [5.955, 5.624, 13.369], [2.818, 5.676, 5.946], [5.484, 4.293, 8.43], [1.12, 4.112, 12.584], [4.62, 2.615, 6.172], [8.17, 0.663, 5.503], [8.886, 5.684, 6.968], [5.293, 8.564, 11.014], [10.278, 0.473, 11.476], [6.442, 7.645, 11.69], [1.88, 10.378, 6.418], [3.796, 8.006, 11.239], [0.902, 3.016, 10.292], [1.107, 6.046, 9.77], [4.791, 5.529, 7.635], [0.416, 1.884, 14.435], [5.341, 10.05, 11.63], [1.972, 9.331, 7.651], [1.638, 6.504, 6.696], [8.873, 3.016, 10.941], [3.331, 3.104, 11.56], [6.66, 7.052, 13.168], [9.27, 1.555, 6.368], [6.573, 7.714, 5.626], [1.319, 7.507, 10.416], [0.367, 1.914, 6.091], [4.869, 4.063, 5.44], [4.325, 7.441, 16.446], [4.868, 2.918, 7.774], [9.285, 6.987, 6.086], [3.149, 9.836, 8.643], [5.667, 2.17, 12.016], [9.59, 3.572, 8.413], [6.321, 9.27, 5.153], [4.707, 2.714, 10.822], [9.541, 9.507, 7.994], [2.243, 0.669, 10.764], [3.066, 2.214, 5.853], [2.328, 5.158, 10.367], [0.346, 6.641, 5.695], [5.58, 4.132, 19.493], [9.135, 3.997, 19.618], [10.831, 0.182, 20.0], [3.902, 0.404, 22.2], [7.558, 0.159, 20.007], [9.151, 9.496, 21.721], [5.749, 9.189, 19.647], [7.4, 7.091, 23.734], [10.952, 1.425, 18.357], [9.524, 2.2, 13.624], [9.17, 5.35, 18.153], [7.333, 1.512, 18.467], [10.901, 5.652, 22.211], [3.897, 4.278, 23.684], [9.155, 2.987, 23.307], [4.312, 0.646, 16.314], [5.653, 8.239, 23.305], [3.809, 5.396, 20.007], [2.153, 6.768, 21.918], [5.65, 1.522, 21.914], [5.652, 6.77, 21.916], [3.899, 9.528, 23.668], [2.145, 0.195, 18.178], [9.18, 9.214, 19.64], [5.698, 5.768, 18.247], [6.535, 3.969, 15.498], [9.401, -0.037, 17.895], [10.899, 8.117, 19.967], [10.9, 7.09, 23.734], [3.902, 5.651, 22.211], [3.871, 0.094, 20.064], [2.171, 4.037, 19.622], [5.961, 0.429, 14.015], [7.434, 5.372, 20.059], [7.4, 5.654, 22.208], [3.931, 1.289, 18.33], [10.905, 1.837, 23.727], [2.152, 2.695, 17.59], [9.152, 8.242, 23.306], [9.197, 7.901, 18.062], [9.156, 4.246, 21.728], [2.156, 1.522, 21.909], [2.147, 9.493, 21.72], [5.684, 2.644, 17.914], [7.404, 9.534, 23.677], [4.035, 8.11, 19.466], [5.657, 9.494, 21.722], [10.906, 4.28, 23.685], [2.193, 9.216, 19.575], [3.901, 1.834, 23.734], [3.849, 2.854, 19.676], [10.231, 6.827, 15.617], [5.647, 4.244, 21.728], [5.651, 2.987, 23.309], [10.848, 5.39, 20.12], [7.402, 4.28, 23.679], [3.597, 6.522, 18.122], [7.514, 6.684, 18.389], [10.806, 6.69, 18.485], [3.801, 3.269, 14.986], [9.15, 6.77, 21.916], [10.903, 0.402, 22.201], [7.401, 1.84, 23.73], [2.152, 8.237, 23.305], [7.401, 0.405, 22.202], [3.904, 7.088, 23.737], [10.901, 9.532, 23.676], [9.153, 1.521, 21.914], [11.03, 2.851, 19.754], [7.293, 2.948, 19.852], [2.154, 2.986, 23.307], [2.152, 4.242, 21.726], [0.78, 5.602, 14.056], [2.288, 5.434, 15.426], [5.23, 5.613, 15.409], [7.369, 6.594, 16.228], [8.959, 0.054, 16.182], [1.008, 3.187, 15.189], [7.463, 8.058, 19.995], [8.364, 9.133, 15.387], [7.727, 0.614, 12.048], [6.391, 8.417, 17.812], [5.894, 7.983, 14.284], [1.975, 7.845, 18.047], [5.595, 2.184, 15.356], [8.62, 7.353, 15.298], [9.105, 1.638, 11.995], [2.578, 3.812, 16.164], [7.477, 0.964, 16.361], [1.426, 1.136, 13.393], [5.667, 0.191, 18.323], [1.829, 5.338, 18.119], [10.451, 0.865, 15.693], [3.94, 4.634, 17.127], [9.151, 2.48, 18.161], [5.581, 9.243, 16.02]]}, "run_times": ["melt and quench of 2 cells with the learned potential PET-MAD, 64 runs (168 atoms): 2,917 to 5,629 s each on 4 vCPUs (AMD EPYC, Intel Xeon).", "r²SCAN relaxation, 128 runs (168 atoms): 474 to 12,619 s each on 16 vCPUs (AMD EPYC, Intel Xeon).", "HSE06 single point, 4 runs (168 atoms): 518 to 1,249 s each on 16 vCPUs (AMD EPYC, Intel Xeon)."]}